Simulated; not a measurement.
{"compound": "Al(C9H18NO)(C7H13N)H2", "formula": "C16H33AlN2O", "g_per_mol": 296.4, "ligands_with_charges_guessed_from_their_bond_lengths": {"C9H18NO": "CC1(C)CCCC(C)(C)N1[O-], bound by 1 O", "C7H13N": "C1CN2CCC1CC2, bound by 1 N", "H": "[H-], bound by 1 H"}, "crystal": "The start is a measured structure (at 150 K, Jones and Rose, 2007, doi:10.1039/b702641b; COD 7052177). As it's used here, it's in P2_1/m and is made of molecules, with 2 C16H33AlN2O in a primitive cell.", "method": "Plane-wave PAW DFT in VASP 6.6.1, at 520 eV, without spin–orbit coupling. rev-vdW-DF2 relaxed the crystal, with its cell and in its starting symmetry unless a mode at Γ proved clearly unstable, and the free molecule. r²SCAN-D4, r²SCAN+rVV10 and, in all but the dearest crystals, PBE0-D4 are single points on those structures. The compound is taken to stay this crystal and to evaporate whole: melting, other crystal forms, the loss of a ligand and decomposition weren't calculated, so a value doesn't show that it can be sublimed. Each molecule is in a cube that keeps it over 9 Å from its images, with a dipole correction. The crystal's k-mesh is 3×2×2 for its energies, in a primitive cell of 6.2×10.7×13.2 Å, and repeats over at least 10.5 Å for its relaxation. PBE0's exact exchange is cut off at 7 Å in both phases. No larger or smaller molecule was tried in the vapour. Its vibrations weren't calculated, so it has no vapour pressure, and the crystal's stability is untested.", "known_errors": ["In a check against measurements, rev-vdW-DF2 met our marks for enthalpies and temperatures, but missed our mark for changes between like compounds. They're mostly halides, carbonyls, cyclopentadienyls and β-diketonates, with no amide or alkoxide. Some vibrations, single points and gases' shapes were redone after its first scores.", "On 69 measured crystals the enthalpy's mean error was 13% in rev-vdW-DF2, 13% in r²SCAN-D4, 19% in r²SCAN+rVV10 and 11% in PBE0-D4, with biases of +8%, +3%, +17% and +3%. Part of that is the measurements', as two of one compound differ by 13% on average, in the 39 that have several. In rev-vdW-DF2 the change between 92 like pairs was off by 14 kJ/mol (81% of its mean size), with the right sign in 40 of the 53 changes of 10 kJ/mol or more.", "On 29, the kelvins at which a measured pressure is reached were off by 8%, 12%, 8% and 12%, in that order of methods, and the pressures by a mean 1.0, 1.6, 1.0 and 1.7 powers of ten. For the 16 metal-organics, hypothetical packings included, log10 of the calculated pressure over the measured one averaged +1.2, +1.9, +0.1 and +2.4, and 9 M(acac)3's entropies of sublimation were 12 to 20% too high, which r²SCAN+rVV10's high enthalpies offset.", "Hypothetical packings were off by 24% in 25 enthalpies and 15% in 6 temperatures, in rev-vdW-DF2. The worst temperature, ZrBr4's, was off by -44%.", "A second DFT program, our DFT code, repeated 44 early crystals' static energies on the same structures. It differed by a mean 1.5% in r²SCAN+rVV10, but was always lower in rev-vdW-DF2: by 4 to 7% for compounds with carbon, and by up to 18% for halides.", "In small crystals, 680 eV (six tested) or finer grids (five) moved the static energies by 0.6% at most. Another 3 Å on the least vacuum and the mesh's least repeat (eleven) moved them by up to 0.3%, or 2% in SbI3. A larger cell for the vibrations moved six crystals' entropies by up to 1.6%, and their lowest optical modes by up to 7%, but in 39 whose first cell had forces of over 0.04 eV/Å it moved the entropy by up to 6%, and in 17 of those a low mode by 10 to 58%. ", "For a random 30 early molecules of over 35 atoms, a longer search of the gas's shapes, from another seed, gained at most 0.6 kJ/mol (0.3% of the static energy). "], "spin": {"net_unpaired_electrons": "0", "about": "No other spin of the crystal's own molecule was calculated."}, "sublimation": [{"change": "Al(C9H18NO)(C7H13N)H2, crystal → Al(C9H18NO)(C7H13N)H2, gas", "static_energy_kJ_per_mol": {"rev-vdW-DF2": 133.4, "r²SCAN-D4": 115.5, "r²SCAN+rVV10": 132.6, "PBE0-D4": 112.2, "range": "21.2 kJ/mol, 17% of their mean size"}, "enthalpy_at_298_K_kJ_per_mol_guessed_as_2RT_less": {"rev-vdW-DF2": 128.5, "r²SCAN-D4": 110.6, "r²SCAN+rVV10": 127.7, "PBE0-D4": 107.2, "range": "21.3 kJ/mol, 18% of their mean size"}}], "parts_of_the_first_static_energy_kJ_per_mol": {"parting_the_rigid_molecules_in_rev-vdW-DF2": 137.2, "their_relaxing_in_the_gas_in_rev-vdW-DF2": -3.8, "the_D4_term_of_r²SCAN-D4": 72.1, "the_D4_term_of_PBE0-D4": 111.7}, "in_rev-vdW-DF2": {"mean_bonds_Å": {"measured": {"Al–O": 1.754, "Al–N": 2.002}, "relaxed_crystal": {"Al–O": 1.774, "Al–N": 2.02}, "gas": {"Al–O": 1.781, "Al–N": 2.04}}, "crystal": {"density_g_per_cm3": 1.121, "short_contacts_between_molecules_Å": {"H···H": 2.04, "C···H": 2.73, "C···C": 3.44}, "space_group": "P2_1/m", "hall_symbol": "-P 2yb", "cell_Å_and_degrees": [6.24, 10.683, 13.193, 90.0, 93.047, 90.0], "fractional_sites": "Al 0.0088 0.2500 0.1100; O 0.2361 0.2500 0.1967; N 0.1872 0.2500 0.3033; N 0.1875 0.2500 0.9868; C 0.1367 0.0236 0.3006; C 0.5100 0.1034 0.3312; C 0.3236 0.2500 0.5161; C 0.2306 0.1338 0.4629; C 0.1908 0.2500 0.7960; C 0.4707 0.1326 0.8977; C 0.4281 0.2500 0.8328; C 0.2717 0.1304 0.3489; C 0.0519 0.2500 0.8898; C 0.3273 0.1357 0.9896; H 0.1708 0.0107 0.2203; H 0.9644 0.0440 0.3052; H 0.1743 0.9355 0.3415; H 0.5468 0.1300 0.2534; H 0.5415 0.0023 0.3405; H 0.6219 0.1533 0.3842; H 0.5009 0.2500 0.5157; H 0.2842 0.2500 0.5965; H 0.0550 0.1320 0.4712; H 0.2962 0.0471 0.4979; H 0.1545 0.1667 0.7490; H 0.6404 0.1284 0.9249; H 0.4363 0.0481 0.8517; H 0.5313 0.2500 0.7673; H 0.9490 0.3336 0.8910; H 0.2199 0.0539 0.9899; H 0.4225 0.1387 0.0621; H 0.8706 0.1225 0.0983"}, "gas": {"Al(C9H18NO)(C7H13N)H2": {"search": "The learned potential OrbMol-v2 relaxed 24 shaken starts, with any groups turned, and no other isomer tried. DFT relaxed the shape that it has in the crystal's start, and the potential's lowest. The second ended lower, by 0.3 kJ/mol.", "ligand_atoms_at_bonding_distance": "Al has 2 H and 1 N and 1 O", "dipole_D": 5.18, "structure_Å": "Al 0.628 -1.419 -0.205; O 0.269 0.268 0.237; N 1.430 0.793 0.954; N -1.167 -1.663 -1.143; C 2.570 1.296 -1.151; C 0.993 3.004 -0.266; C 0.676 -0.226 3.045; C -0.240 2.013 2.467; C 2.804 2.923 2.347; C 3.183 2.504 0.932; C 2.214 1.724 3.079; C -2.690 -3.306 -2.260; C -2.576 -0.956 -3.090; C -3.650 -1.453 -0.895; C -3.443 -1.969 -2.327; C 2.005 1.910 0.137; C 1.003 1.105 2.355; C -1.266 -3.041 -1.717; C -1.308 -0.665 -2.252; C -2.286 -1.461 -0.166; H 1.768 0.944 -1.814; H 3.224 0.442 -0.919; H 3.156 2.056 -1.692; H 0.052 2.536 -0.588; H 1.399 3.583 -1.110; H 0.774 3.710 0.544; H 1.497 -0.946 2.908; H 0.531 -0.054 4.123; H -0.242 -0.675 2.642; H -0.672 1.919 3.476; H -0.017 3.074 2.301; H -0.997 1.695 1.736; H 2.084 3.759 2.326; H 3.692 3.296 2.884; H 3.980 1.739 0.986; H 3.588 3.354 0.356; H 2.991 0.944 3.174; H 1.898 1.994 4.102; H -2.635 -3.769 -3.258; H -3.233 -4.008 -1.606; H -3.136 -0.025 -3.266; H -2.307 -1.365 -4.078; H -4.071 -0.434 -0.922; H -4.372 -2.088 -0.357; H -4.413 -2.100 -2.831; H -0.985 -3.749 -0.922; H -0.503 -3.108 -2.507; H -0.390 -0.716 -2.856; H -1.336 0.325 -1.775; H -2.212 -2.279 0.566; H -2.085 -0.518 0.362; H 1.649 -1.688 -1.416; H 0.531 -2.542 0.940"}}}, "run_times": ["r²SCAN single point on a molecule, to choose its spin, in VASP (53 atoms): 62 s on 16 vCPUs (AMD EPYC).", "rev-vdW-DF2 relaxation of a crystal and its cell in VASP (106 atoms): 435 s on 16 vCPUs (AMD EPYC).", "single points on a crystal, up to r²SCAN+rVV10, in VASP (106 atoms): 239 s on 16 vCPUs (AMD EPYC).", "single points on a crystal, up to PBE0, in VASP (106 atoms): 3,640 s on 16 vCPUs (AMD EPYC).", "rev-vdW-DF2 single point on a molecule in its crystal's shape, in VASP (53 atoms): 150 s on 16 vCPUs (Intel Xeon).", "a search of a molecule's shapes, with the learned potential OrbMol-v2 (53 atoms): 153 s on 8 vCPUs (AMD EPYC).", "rev-vdW-DF2 relaxation of a molecule in VASP, 2 runs (53 atoms): 600 to 689 s each on 16 vCPUs (AMD EPYC).", "single points on a molecule, up to r²SCAN+rVV10, in VASP (53 atoms): 551 s on 16 vCPUs (AMD EPYC).", "single points on a molecule, up to PBE0, in VASP (53 atoms): 629 s on 16 vCPUs (AMD EPYC)."]}